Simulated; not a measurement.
{"formula": "Ti2VAl3", "space_group": "Cmmm", "property": "magnetocrystalline anisotropy and orbital moments", "method": {"name": "r²SCAN with spin–orbit coupling, in the projected form, by second variation, summed by tetrahedra", "program": "dft", "known_error": "On 20 ferromagnetic metals in our tests, given their measured structures and orders, it had the measured easy direction for 16 and the anisotropy constant within a factor of two for 10, but another order can reverse its sign. r²SCAN has no unique form for spins that can tilt. On 60 random magnets with small cells, in the DFT code but with smearing, older PAW data and coarser k-meshes, the spin–orbit part in its multicollinear form, which we trust less, differed from the projected form's by a median of 21%, and had the other sign for 6. In the projected form, second variation came within 10% of self-consistent runs for 56 of the 58 of those that had both."}, "notes": ["The anisotropy is for 0 K, and includes the dipolar energy. We haven't tested the orbital moments against measurements.", "The remaining notes are on the crystal's structure and ground state.", "r²SCAN can give a metal moments that are too large, or that the real one lacks, and can choose the wrong order."], "values": {"anisotropy_constant_MJ_per_m3": 0.046, "anisotropy_energy_meV_per_magnetic_atom": 0.027, "easy_axis": "c", "hard_axis": "b", "direction_is_clear_of_the_k_point_error": true, "orbital_moments_μB": {"spins along c": {"Ti": -0.011, "V": -0.019}, "spins along a": {"Ti": -0.01, "V": -0.019}}}, "structure": {"cell": {"a": 3.957, "b": 11.754, "c": 4.031}, "sites": [["Ti", "4i", 0, 0.3378, 0], ["V", "2a", 0, 0, 0], ["Al", "2c", 0.5, 0, 0.5], ["Al", "4j", 0, 0.1657, 0.5]], "relaxed_in": "r²SCAN", "starting_structure": "a calculated one from the Alexandria database"}, "ground_state": {"method": "r²SCAN", "program": "dft", "energy_above_hull_meV_per_atom": 7, "magnetic_order": "antiferromagnetic"}, "notes_on_the_results": {"notes": ["In the calculated order, spins are parallel out to 3.96 Å, and opposed in all of the V–V pairs at 4.03 Å and in all at 5.65 Å. The real crystal's pattern can be another.", "Spin–orbit coupling is added to the collinear state by second variation. In r²SCAN the spin moments within atomic spheres are Ti ±0.72, V ±1.53 μB. The magnetic atoms are taken to be those of V.", "The easiest direction is c. Spins along a cost 0.0271 meV per magnetic atom more, and along b, the hardest, 0.0377. The barrier between the first two is K = 0.046 MJ/m³, to within about 0.001 from the k-points and how they are summed.", "In meV per magnetic atom, the energy along a less that along c is made of +0.0118 from spin–orbit coupling in second variation with smearing, +0.0001 from removing the smearing and +0.0152 from the dipolar fields between the atoms (without a sample's shape). Half the change in each element's spin–orbit energy is Ti −0.0037, V +0.0171, Al −0.0016. That splits what two elements cause together equally between them, and would add up to the first part if second order were exact.", "Orbital moments are means over a site's atoms, projected on orthogonalised (Löwdin) atomic orbitals, in second variation, and positive where parallel to the atom's spin.", "The dipolar part is summed over the spin density of the run without spin–orbit coupling. It leaves out each atom's field on itself, taking an atom to be all the points that lie nearest to it. With touching spheres as the atoms, it would be +0.0188 meV per magnetic atom, in place of +0.0152.", "In its projected form, r²SCAN sees the spin density only along the direction that is being tested, so a tilt of the spins away from that direction has no exchange field.", "The finest k-mesh has 2,400 points. The directions' energies are summed on it by tetrahedra, which have no smearing but converge more slowly with the k-mesh. The density, the spin and orbital moments and the elements' shares have a Gaussian smearing of 0.1 eV. The PAW data and the cutoff, of 429 eV, are the defaults of the DFT code."]}, "run_times": {"this_property": ["r²SCAN single point (12 atoms, 300 k-points, spin-polarised): 14 s on 4 vCPUs (Intel Xeon).", "NumPy and SciPy, dipolar sum over the spin density: 3 s on 4 vCPUs (Intel Xeon).", "r²SCAN single point with force-theorem magnetic anisotropy, continued from the converged state (12 atoms, 300 k-points, 2,400-point k-mesh for the non-self-consistent bands, spin-polarised): 2.9 min on 4 vCPUs (Intel Xeon).", "Together these used 13 vCPU-minutes."]}}